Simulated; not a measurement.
{"reaction": "[RuO(H₂O)₅]²⁺ + H⁺ + e⁻ ⇌ [Ru(OH)(H₂O)₅]²⁺", "what": "Reduction of Ru(IV) with only water's ligands, at a net charge of +2, to Ru(III), with a proton for each electron", "about": "An equilibrium in water at 25 °C and infinite dilution, of the sort that decides what wet etches, cleans and polishes dissolve and keep in solution. A complex here has one central atom, and is given in its lowest form found, with whatever number of bound waters that has. Ions and ligands are crossed to fill series, so many of these species would really precipitate, polymerise or react further, or form too slowly to be seen, and none of that is considered.", "series": ["Reduction of M(IV) with only water's ligands, at a net charge of +2, to M(III), with a proton for each electron", "Reduction of Ru(IV) with only water's ligands, at a net charge of q, to Ru(III), with a proton for each electron"], "method": {"solvent": "There are two models of the water, both inside a continuum. The fuller one gives each solute 12 explicit outer waters, beyond any that are bound to its centre. The other has no outer waters. The continuum has no hydrogen bonds, and hydrates small or highly charged ions too weakly, so without outer waters a reaction that neutralises charge is often too favourable by many powers of ten.", "structures": "The learned potential OrbMol-v2, with a cheap continuum and corrections from DFT, searched the number of bound waters, the donors, the protons' places, the shape and the conformation. The lowest forms were then relaxed in B3LYP-D4 by PySCF, in C-PCM water with SMD's radii, with def2-SVP on H to F, def2-TZVP on heavier atoms (less the main groups' f functions), and diffuse functions on N, chalcogens and halogens. They were ranked by their free energy in ωB97M-V, the main method, less 8 kJ/mol for each bound water, which is our estimate of its gain from outer waters. The lowest was given outer waters, as were any close second and any likely form with one or two more bound waters, which may last only among outer ones. The lowest of those was then taken, by that method and the potential's vibrations, or by DFT's own where those were in doubt. It's used in every method. The model with no outer waters uses the form from which that cluster was begun, which needn't be its own lowest. Except under its clusters, a species is described below as it is with no outer waters.", "outer_waters": "The learned potential searched about 250 arrangements of the outer waters on that form, and B3LYP-D4 relaxed the whole of the likeliest cluster in which the solute keeps its protons and ligands. Its vibrations are from one-sided differences of DFT's forces, less the potential's estimate of their anharmonic error. A solute X has the chemical potential of X(H₂O)₁₂, less that of (H₂O)₁₂ at a twelfth of the liquid's concentration. One minimum so stands for the liquid's many arrangements. Bound waters may come off as it relaxes, which leaves more than 12 outer ones, and those further ones are subtracted at water's own chemical potential. The solute's conformation isn't searched again among the waters, so it may keep an inner hydrogen bond that they would really open. A free ligand, or an ion with only water's ligands, usually has the mean of two or three independent searches. Any CCSD(T) value with outer waters is ωB97M-V's, plus what CCSD(T) changes in the reaction without them, in which each proton is for this counted as H₃O⁺ less H₂O. There is none if a species has another form among the waters.", "free_energies": "All methods share the terms for nuclear motion: a rigid rotor with B3LYP-D4's unscaled harmonic vibrations, from differences of its forces, with Grimme's free-rotor entropy for modes under about 100 cm⁻¹. Small imaginary wavenumbers, which waters' nearly free turns often give, count as real. The terms include the spin's multiplicity and the symmetry number, which for a complex and its clusters is that of its donors on the nearest ideal polyhedron, halved if it's chiral and its ligand isn't. A linear complex has the whole molecule's, if that is larger. Other forms, conformers and orbital degeneracy aren't counted. Solutes are at 1 mol/L, and water is the pure liquid.", "energies": "Final energies are single points by PySCF, in the def2-TZVPD basis with density fitting, in SMD's continuum of water at 25 °C, with SMD18's radii for Br and I and at least 2 Å for each metal. Elements past Kr have def2's scalar-relativistic core potentials, and there is no other relativity, no spin–orbit coupling and no counterpoise correction. The second continuum is C-PCM, with 1.2 times the van der Waals radii (1.32 Å for H, and at least 2.4 Å for metals) and no surface tensions. The values in a vacuum are on the same structures. There most ions with two or more negative charges don't bind their last electrons, which only the basis holds in. Open shells are unrestricted. Several fillings of the centre's open shell were tried where its levels lie close. ", "water": "With outer waters, a water molecule's chemical potential is the step from (H₂O)₁₂ to (H₂O)₁₃, by the means of about 16 searches of each. Without them, it's that of one molecule in the continuum, at 55.34 mol/L.", "electrons": "The electron is at the standard hydrogen electrode, with H₂ gas at 1 bar calculated in the same method.", "properties": "Charges, spins and Wiberg's bond orders are of ωB97M-V's orbitals in SMD, in intrinsic atomic orbitals that are built on the free atoms' Hartree–Fock orbitals. The frontier levels are that calculation's too, where the lowest empty one is often a diffuse state, and the dipole is about the centre of mass.", "tests": "Of 464 species that were searched again with twice the starts, 13 came out over 14 kJ/mol lower with outer waters, which is 2.5 powers of ten in a constant, and 13 as much higher. The largest fall was 25 kJ/mol. Of 925 searches of outer waters on ions that had several, 1 ended over 25 kJ/mol above their middle one, or the lower of two. Such a stray is left out, but wouldn't be noticed in a complex with a ligand, which nearly always has only one. In 189 reactions with no outer waters, ωB97M-V/def2-QZVPPD was 2.9 kJ/mol from the main method on average (4.2% of their free energies' mean size). In 189 reactions with no outer waters, ωB97M-V by Psi4 was 0.9 kJ/mol from the main method on average (1.3% of their free energies' mean size).", "runs": "The runs below include those on rival forms, whose warnings needn't apply to the forms that are used."}, "results": [{"model": "with 12 outer waters", "equation": "[RuO(H₂O)₅]²⁺ + H⁺ + e⁻ ⇌ [Ru(OH)(H₂O)₅]²⁺", "known_error": "Against 76 potentials that were measured, or follow from measured constants, ωB97M-V's values with 12 outer waters were 0.20 V off on average (34% of their mean size), with a mean error of +0.12. The other methods' average misses were: PBE0-D3(BJ) 0.19, r²SCAN-D4 0.31, CCSD(T) 0.08 (on 12). Between like-charged cases that differ only in the ion or the ligand, the 104 changes were off by 35% of their measured mean size, and 96% of the 83 of 0.2 V or more had the right sign. Within one oxidation state, the 46 changes were off by 14% of their measured mean size, and 100% of the 35 of 0.2 V or more had the right sign. The check of ωB97M-V, whose marks were 0.3 V, 50% and 85%, was passed. For the 7 with this case's charges, the mean error was +0.11, with a standard deviation of 0.21. For the 47 with only water's ligands, the mean error was +0.14, with a standard deviation of 0.27. Too few have this ion to give an error for those.", "scatter": "Independent searches of one solute's outer waters scatter by about 6 kJ/mol, which here is a standard deviation of about 0.05 in the value.", "standard potential against the hydrogen electrode, in V": {"ωB97M-V": 1.32, "PBE0-D3(BJ)": 1.08, "r²SCAN-D4": 0.71}, "agreement": "The 3 methods agree in sign, and span 0.61, or 46% of ωB97M-V's value. They share the structures and the model of the water, whose errors aren't in that spread."}, {"model": "with no outer waters", "equation": "[RuO(H₂O)₅]²⁺ + H⁺ + e⁻ ⇌ [Ru(OH)(H₂O)₅]²⁺", "known_error": "Against 76 potentials that were measured, or follow from measured constants, ωB97M-V's values with no outer waters were 0.47 V off on average (83% of their mean size), with a mean error of +0.43. The other methods' average misses were: PBE0-D3(BJ) 0.36, r²SCAN-D4 0.27, LC-ωPBE-D3(BJ) 0.44, CCSD(T) 0.29 (on 12). Between like-charged cases that differ only in the ion or the ligand, the 104 changes were off by 29% of their measured mean size, and 99% of the 83 of 0.2 V or more had the right sign. Within one oxidation state, the 46 changes were off by 18% of their measured mean size, and 100% of the 35 of 0.2 V or more had the right sign. The check of ωB97M-V, whose marks were 0.3 V, 50% and 85%, was missed. For the 7 with this case's charges, the mean error was +0.40, with a standard deviation of 0.06. For the 47 with only water's ligands, the mean error was +0.43, with a standard deviation of 0.37. Too few have this ion to give an error for those.", "standard potential against the hydrogen electrode, in V": {"ωB97M-V": 1.27, "PBE0-D3(BJ)": 1.04, "r²SCAN-D4": 0.68, "LC-ωPBE-D3(BJ)": 1.23}, "agreement": "The 4 methods agree in sign, and span 0.59, or 46% of ωB97M-V's value. They share the structures and the model of the water, whose errors aren't in that spread.", "in_another_continuum": {"ωB97M-V in C-PCM": 1.37}}], "change_per_unit_of_pH_V": -0.059, "free_energy's_parts_kJ_per_mol, with H₂ as the reductant": {"ωB97M-V energy in a vacuum": -220.4, "ωB97M-V SMD solvation": 66.7, "B3LYP-D4 nuclear motion, with spin and symmetry": 31.3, "total with no outer waters": -122.3, "ωB97M-V change to the model with outer waters": -4.6, "total with 12 outer waters": -127.0}, "species": [{"species": "[RuO(H₂O)₅]²⁺", "spin": "triplet", "spins_tried": ["triplet", "singlet"], "ωB97M-V_⟨S²⟩": 2.01, "coordination_number": 6, "shape": "octahedral", "opposite_each_other": ["H₂O and H₂O", "H₂O and H₂O", "H₂O and O"], "bonds_to_the_centre": [{"donor": "O", "B3LYP-D4_lengths_Å": [1.739], "ωB97M-V_bond_orders": [1.69]}, {"donor": "H₂O", "B3LYP-D4_lengths_Å": [2.076, 2.076, 2.078, 2.091, 2.196], "ωB97M-V_bond_orders": [0.34, 0.34, 0.34, 0.34, 0.2]}], "ωB97M-V_charges_e": {"Ru": 1.47, "O": -0.54, "H₂O, on average": 0.21}, "ωB97M-V_spin_on_the_centre": 1.12, "most_positive_proton": {"on": "O", "ωB97M-V_charge_e": 0.452, "B3LYP-D4_bond_length_Å": 0.975}, "ωB97M-V_levels_eV": {"highest filled": -9.931, "lowest empty": -0.83}, "ωB97M-V_dipole_D": 15.34, "ωB97M-V_SMD_solvation_energy_kJ_per_mol": -1058.1, "B3LYP-D4_zero_point_energy_kJ_per_mol": 345.3, "symmetry_number": 4, "searched": {"relaxations by the learned potential": 660, "constitutions ranked by DFT": 24, "forms that DFT began to relax": 22}, "other_forms": [{"form": "[Ru(OH)₂(H₂O)₄]²⁺", "spin": "singlet", "shape": "octahedral", "donors": {"H₂O": 4, "OH": 2}, "free_energy_above_it_with_no_outer_waters_kJ_per_mol": {"ωB97M-V": 20.2, "PBE0-D3(BJ)": 24.0, "r²SCAN-D4": 16.7, "LC-ωPBE-D3(BJ)": 29.3}}], "B3LYP-D4_harmonic_wavenumbers_cm⁻¹": "88 108 116 130 143 152 175 180 196 212 221 233 260 268 341 425 429 431 439 465 567 577 597 644 654 781 818 858 885 888 1582 1597 1603 1606 1637 3698 3698 3701 3704 3729 3768 3772 3773 3774 3804", "B3LYP-D4_atoms_Å": "Ru 0.000 0.000 0.000; O 0.917 0.418 1.417; O -1.756 0.720 0.876; O 1.674 -0.722 -0.996; O -1.230 -0.487 -1.753; O -0.397 -1.909 0.711; O 0.283 1.875 -0.845; H -2.001 0.263 1.702; H -2.530 0.640 0.288; H 1.600 -1.645 -1.302; H 1.950 -0.200 -1.772; H -1.317 -1.431 -1.968; H -0.984 -0.043 -2.582; H -0.056 -2.637 0.161; H -1.343 -2.094 0.859; H 0.700 1.879 -1.726; H -0.525 2.414 -0.918", "its_clusters_with_outer_waters": [{"hydrogen_bonds_given_to_the_outer_waters": 10, "hydrogen_bonds_taken_from_them": 1, "ωB97M-V_charge_on_them_e": 0.78, "B3LYP-D4_bonds_to_the_centre_Å": {"O": [1.746], "H₂O": [2.077, 2.08, 2.082, 2.084, 2.206]}, "ωB97M-V_chemical_potential_less_that_with_no_outer_waters_kJ_per_mol": -70.3}, {"hydrogen_bonds_given_to_the_outer_waters": 10, "hydrogen_bonds_taken_from_them": 2, "ωB97M-V_charge_on_them_e": 0.77, "B3LYP-D4_bonds_to_the_centre_Å": {"O": [1.747], "H₂O": [2.081, 2.082, 2.084, 2.084, 2.198]}, "ωB97M-V_chemical_potential_less_that_with_no_outer_waters_kJ_per_mol": -72.7}, {"hydrogen_bonds_given_to_the_outer_waters": 10, "hydrogen_bonds_taken_from_them": 1, "ωB97M-V_charge_on_them_e": 0.75, "B3LYP-D4_bonds_to_the_centre_Å": {"O": [1.746], "H₂O": [2.072, 2.078, 2.081, 2.096, 2.2]}, "ωB97M-V_chemical_potential_less_that_with_no_outer_waters_kJ_per_mol": -65.3}], "the_first_cluster's_B3LYP-D4_atoms_Å": "Ru 0.000 0.000 0.000; O 1.363 0.893 0.626; O -1.303 0.937 1.330; O 1.187 -1.041 -1.357; O -1.707 -1.153 -0.787; O 0.247 -1.534 1.383; O -0.363 1.438 -1.455; H -1.555 0.291 2.043; H -2.177 1.245 0.961; H 1.183 -2.014 -1.167; H 0.875 -0.883 -2.291; H -1.595 -2.133 -0.859; H -2.040 -0.863 -1.682; H 0.467 -2.396 0.946; H -0.558 -1.637 1.963; H -0.110 1.076 -2.343; H -1.324 1.726 -1.554; O -3.828 1.481 0.574; H -4.102 0.541 0.731; H -4.344 2.032 1.181; O -2.579 -0.289 -3.172; H -2.840 0.612 -2.858; H -3.374 -0.694 -3.549; O 0.927 -3.501 -0.308; H 0.062 -3.868 -0.606; H 1.544 -4.243 -0.219; O -2.873 2.069 -1.894; H -3.067 2.979 -2.225; H -3.356 1.951 -1.043; O -3.393 4.594 -2.819; H -3.724 4.607 -3.732; H -2.600 5.152 -2.841; O -2.327 -1.544 5.481; H -2.499 -2.462 5.745; H -3.077 -1.044 5.841; O -3.945 -1.189 0.902; H -4.625 -1.850 0.631; H -3.220 -1.250 0.242; O -1.956 -1.215 2.792; H -2.794 -1.368 2.297; H -2.134 -1.350 3.754; O -1.645 -3.881 -1.036; H -1.899 -4.197 -1.918; H -2.256 -4.319 -0.421; O 1.363 0.353 -6.000; H 1.359 -0.414 -6.595; H 0.964 1.067 -6.523; O -5.889 -3.024 0.217; H -6.037 -3.112 -0.738; H -5.695 -3.926 0.517; O 0.143 -0.108 -3.600; H -0.814 -0.293 -3.720; H 0.541 0.053 -4.489"}, {"species": "[Ru(OH)(H₂O)₅]²⁺", "spin": "doublet", "spins_tried": ["doublet"], "ωB97M-V_⟨S²⟩": 0.752, "coordination_number": 6, "shape": "octahedral", "opposite_each_other": ["H₂O and H₂O", "H₂O and H₂O", "H₂O and OH"], "bonds_to_the_centre": [{"donor": "OH", "B3LYP-D4_lengths_Å": [1.913], "ωB97M-V_bond_orders": [0.81]}, {"donor": "H₂O", "B3LYP-D4_lengths_Å": [2.064, 2.065, 2.101, 2.101, 2.124], "ωB97M-V_bond_orders": [0.36, 0.36, 0.33, 0.33, 0.28]}], "ωB97M-V_charges_e": {"Ru": 1.37, "H₂O, on average": 0.21, "OH": -0.44}, "ωB97M-V_spin_on_the_centre": 0.84, "most_positive_proton": {"on": "O", "ωB97M-V_charge_e": 0.451, "B3LYP-D4_bond_length_Å": 0.974}, "ωB97M-V_levels_eV": {"highest filled": -9.672, "lowest empty": -0.816}, "ωB97M-V_dipole_D": 8.97, "ωB97M-V_SMD_solvation_energy_kJ_per_mol": -991.3, "B3LYP-D4_zero_point_energy_kJ_per_mol": 374.0, "symmetry_number": 4, "searched": {"relaxations by the learned potential": 396, "constitutions ranked by DFT": 6, "forms that DFT began to relax": 10}, "B3LYP-D4_harmonic_wavenumbers_cm⁻¹": "88 116 136 151 162 164 172 183 191 200 207 214 239 278 336 366 418 419 426 432 459 529 544 604 619 662 700 755 774 815 851 1079 1588 1595 1601 1604 1634 3704 3707 3708 3711 3727 3736 3778 3779 3781 3783 3802", "B3LYP-D4_atoms_Å": "Ru 0.000 0.000 0.000; O -1.220 0.163 1.703; O -1.340 -1.418 -0.839; O 1.175 1.262 0.828; O 1.151 -0.112 -1.754; O -1.108 1.517 -0.855; O 1.044 -1.584 0.815; H -1.528 -0.685 2.068; H -0.775 0.619 2.440; H -2.278 -1.349 -0.593; H -1.313 -1.525 -1.805; H 1.972 1.421 0.294; H 1.800 -0.838 -1.760; H 1.662 0.694 -1.946; H -1.150 1.521 -1.828; H -2.023 1.601 -0.532; H 0.570 -2.099 1.492; H 1.412 -2.226 0.181", "its_clusters_with_outer_waters": [{"hydrogen_bonds_given_to_the_outer_waters": 11, "hydrogen_bonds_taken_from_them": 3, "ωB97M-V_charge_on_them_e": 0.67, "B3LYP-D4_bonds_to_the_centre_Å": {"OH": [1.973], "H₂O": [2.053, 2.057, 2.084, 2.095, 2.12]}, "ωB97M-V_chemical_potential_less_that_with_no_outer_waters_kJ_per_mol": -71.8}, {"hydrogen_bonds_given_to_the_outer_waters": 10, "hydrogen_bonds_taken_from_them": 3, "ωB97M-V_charge_on_them_e": 0.65, "B3LYP-D4_bonds_to_the_centre_Å": {"OH": [1.972], "H₂O": [2.043, 2.059, 2.089, 2.102, 2.118]}, "ωB97M-V_chemical_potential_less_that_with_no_outer_waters_kJ_per_mol": -68.8}, {"hydrogen_bonds_given_to_the_outer_waters": 10, "hydrogen_bonds_taken_from_them": 2, "ωB97M-V_charge_on_them_e": 0.68, "B3LYP-D4_bonds_to_the_centre_Å": {"OH": [1.974], "H₂O": [2.05, 2.057, 2.09, 2.1, 2.109]}, "ωB97M-V_chemical_potential_less_that_with_no_outer_waters_kJ_per_mol": -81.6}], "the_first_cluster's_B3LYP-D4_atoms_Å": "Ru 0.000 0.000 0.000; O -1.139 0.427 1.737; O -1.538 -1.198 -0.736; O 1.465 1.110 0.717; O 1.055 -0.429 -1.758; O -0.867 1.635 -0.890; O 0.834 -1.646 0.909; H -1.709 -0.327 2.046; H -0.540 0.698 2.486; H -2.453 -0.956 -0.421; H -1.592 -1.194 -1.730; H 2.342 0.766 0.447; H 1.791 -1.068 -1.590; H 1.449 0.369 -2.202; H -0.925 1.637 -1.885; H -1.748 1.881 -0.509; H 0.191 -2.349 1.241; H 1.549 -2.074 0.379; O -4.049 -0.533 -0.020; H -4.386 -0.634 -0.946; H -3.929 0.430 0.127; O 0.863 1.248 3.291; H 1.262 1.293 2.376; H 0.792 2.167 3.592; O -3.081 2.004 0.566; H -3.429 2.852 0.882; H -2.510 1.648 1.281; O -4.615 -0.891 -2.668; H -5.079 -0.169 -3.118; H -3.695 -0.866 -3.020; O 4.120 0.143 0.118; H 4.689 0.142 0.905; H 4.612 0.653 -0.545; O 1.856 1.825 -2.963; H 1.939 2.474 -2.212; H 2.663 1.901 -3.494; O -1.916 -0.922 -3.373; H -1.479 -0.058 -3.570; H -1.573 -1.555 -4.022; O -0.877 -3.386 1.851; H -1.133 -4.053 1.196; H -1.683 -2.832 1.990; O 1.920 3.349 -0.739; H 1.669 2.594 -0.142; H 1.161 3.952 -0.719; O -2.878 -1.569 2.252; H -3.479 -1.348 1.506; H -3.425 -1.573 3.053; O -0.778 1.565 -3.555; H -1.184 2.282 -4.066; H 0.197 1.726 -3.569; O 2.898 -2.117 -0.761; H 3.418 -2.849 -1.125; H 3.533 -1.428 -0.448"}], "run_times": ["a search by a learned potential (OrbMol-v2, with a cheap continuum), with single points by B3LYP-D4 in C-PCM water in PySCF, 6 runs (3 to 20 atoms): 18 to 328 s each on 8 vCPUs (AMD EPYC, Intel Xeon).", "relaxation of the likeliest forms by B3LYP-D4 in C-PCM water, in PySCF, 6 runs (17 to 18 atoms): 633 to 1,260 s each on 8 vCPUs (AMD EPYC, Intel Xeon).", "a search by a learned potential (OrbMol-v2, with a cheap continuum), with single points and forces by B3LYP-D4 in C-PCM water in PySCF, 3 runs (17 to 20 atoms): 106 to 153 s each on 8 vCPUs (Intel Xeon).", "relaxation of the likeliest forms by B3LYP-D4 in C-PCM water, in PySCF (3 atoms): 17 s on 4 vCPUs (AMD EPYC).", "vibrations by B3LYP-D4 in C-PCM water, in PySCF, 2 runs (2 to 3 atoms): 5 to 7 s each on 4 vCPUs (AMD EPYC).", "def2-TZVPD single points in PySCF, in four functionals in SMD water, and in ωB97M-V also in C-PCM and a vacuum, 15 runs (2 to 18 atoms): 5 to 746 s each on 4 vCPUs (AMD EPYC, Intel Xeon).", "vibrations by B3LYP-D4 in C-PCM water, in PySCF, 3 runs (17 to 18 atoms): 208 to 299 s each on 16 vCPUs (AMD EPYC, Intel Xeon).", "a search of outer waters by a learned potential (OrbMol-v2, with a cheap continuum), 6 runs (53 to 54 atoms): 626 to 1,242 s each on 32 vCPUs (AMD EPYC, Intel Xeon).", "relaxation with outer waters by B3LYP-D4 in C-PCM water, in PySCF, 6 runs (53 to 54 atoms): 1,018 to 1,677 s each on 16 vCPUs (AMD EPYC, Intel Xeon).", "vibrations with outer waters by B3LYP-D4 in C-PCM water, in PySCF, 18 runs (53 to 54 atoms): 1,333 to 3,653 s each on 32 vCPUs (AMD EPYC, Intel Xeon).", "def2-TZVPD single points in PySCF, in three functionals in SMD water, 6 runs (53 to 54 atoms): 1,385 to 2,001 s each on 16 vCPUs (AMD EPYC, Intel Xeon).", "relaxation by B3LYP-D4 in C-PCM water, in PySCF (2 atoms): 17 s on 4 vCPUs (AMD EPYC)."]}